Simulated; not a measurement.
{"formula": "MnMo2F12", "space_group": "P-1", "property": "altermagnetism and spin splitting", "method": {"name": "r²SCAN+U+rVV10 (U = 1.7 eV on Mn and 2.7 eV on Mo)", "program": "dft", "known_error": "Its classing of a given order agreed with a second analysis for all 137 antiferromagnets in our tests, so it is as sure as the calculated order and structure."}, "notes": ["These values belong to the calculated collinear order, which may well not be the real one, and another order would have others.", "The remaining notes are on the crystal's structure and ground state.", "r²SCAN+U+rVV10 can choose the wrong magnetic order, or give one to a crystal that really has none."], "caution": "The crystal's structure or ground state is in some doubt; see the notes after the results.", "values": {"is_altermagnet": false, "largest_spin_moment_within_a_sphere_μB": 4.22}, "structure": {"cell": {"a": 5.006, "b": 5.494, "c": 8.649, "alpha": 73.32, "beta": 88.65, "gamma": 62.78}, "sites": [["Mn", "1a", 0, 0, 0], ["Mo", "2i", 0.2644, 0.5194, 0.7266], ["F", "2i", -0.004, 0.2519, 0.1397], ["F", "2i", 0.0818, 0.2653, 0.7956], ["F", "2i", 0.0311, 0.2779, 0.4456], ["F", "2i", 0.4559, 0.7269, 0.3755], ["F", "2i", 0.4767, 0.7188, 0.7161], ["F", "2i", 0.4706, 0.736, 0.0685]], "relaxed_in": "r²SCAN+U+rVV10 (U = 1.7 eV on Mn and 2.7 eV on Mo)", "starting_structure": "a calculated one from the Open Quantum Materials Database"}, "ground_state": {"method": "r²SCAN+U+rVV10", "program": "dft", "energy_above_hull_meV_per_atom": 4, "magnetic_order": "antiferromagnetic", "kind_of_order_is_decided_in_this_method": false}, "notes_on_the_results": {"notes": ["In the calculated order, spins are parallel out to 3.77 Å, and opposed in all of the Mn–Mo pairs at 3.82 Å and in none at 3.86 Å. The real crystal's pattern can be another.", "It isn't an altermagnet, since a translation takes one spin's atoms to the other's, which makes the two spins' bands the same at every k-point. None of the orders that were searched is one.", "The remaining notes are on the crystal's structure and ground state.", "The magnetic order is undecided, since the lowest states are too close to rank with confidence.", "The gap in r²SCAN+U+rVV10 may be too narrow, but a U on Mo or W can also open a gap in a crystal that is really a metal."]}}